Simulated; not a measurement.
{"formula": "NaEuCr2O8", "space_group": "I-4", "property": "effective masses", "method": {"name": "r²SCAN without spin–orbit coupling or phonons, as the bare bands' conductivity masses, averaged over each edge's carriers at 300 K", "program": "The DFT code and BoltzTraP2 26.3.1"}, "notes": ["A carrier's mass is the harmonic mean over directions.", "The distance to the next band is the least at one k-point, among the states within 0.1 eV of the edge.", "A density-of-states mass is that of one band with both spins which would hold as many carriers.", "Spin–orbit coupling on its heavy atoms can change the masses markedly.", "The moments are held in their order, which a real crystal may have lost at 300 K. Another order, even of nearly the same energy, can halve or double a heavy mass.", "Values are capped at 50 mₑ. A heavier mass is only rough, and the interpolation's noise can make it far too light.", "Coordinates of k are in the reciprocal axes of the conventional cell.", "The remaining notes are on the crystal's structure and ground state.", "r²SCAN puts Eu's filled 4f levels too high, which narrows the gap of a compound of divalent Eu or closes it, and its volume can be 5% too small. It also binds trivalent Eu too weakly, by about 0.6 eV for each Eu atom beyond its usual error, in our test against measurement.", "Beside the open 4f shell of trivalent Ce, Eu or Yb, the gap in r²SCAN usually opens at the 4f levels, and was 4 to 8 times too narrow in our tests on five oxides.", "r²SCAN can choose the wrong magnetic order, or give one to a crystal that really has none."], "caution": "Some of these results are doubtful; see the notes after them.", "structure": {"cell": {"a": 5.06, "c": 11.547}, "sites": [["Na", "2a", 0, 0, 0], ["Eu", "2c", 0, 0.5, 0.25], ["Cr", "2b", 0, 0, 0.5], ["Cr", "2d", 0, 0.5, 0.75], ["O", "8g", 0.1181, 0.2399, 0.419], ["O", "8g", 0.1273, 0.7437, 0.8261]], "relaxed_in": "r²SCAN", "starting_structure": "a calculated one, made by putting other elements into a structure from the Materials Project or the Crystallography Open Database and relaxing it with the learned potential PET-OMat"}, "values": {"electron_mass_mₑ": 46, "electron_masses_by_direction_mₑ": {"in the ab plane": 38, "along c": "over 50"}, "electron_density_of_states_mass_mₑ": 20, "effective_density_of_conduction_states_at_300_K_per_cm3": 2.2e+21, "conduction_bottom_at": "Γ", "distance_to_the_next_conduction_band_of_its_spin_eV": 1.98, "distance_to_the_conduction_bottom_of_the_other_spin_eV": 2.07, "hole_mass_mₑ": 4.6, "hole_masses_by_direction_mₑ": {"in the ab plane": 3.9, "along c": 7.9}, "hole_density_of_states_mass_mₑ": 7.4, "effective_density_of_valence_states_at_300_K_per_cm3": 5.1e+20, "valence_top_at": "near k = (0.07, 0.22, 0)", "distance_to_the_next_valence_band_of_its_spin_eV": 0.0, "distance_to_the_valence_top_of_the_other_spin_eV": 0.09}, "ground_state": {"method": "r²SCAN", "program": "dft", "energy_above_hull_meV_per_atom": 21, "magnetic_order": "ferromagnetic", "kind_of_order_is_decided_in_this_method": false}, "notes_on_the_results": {"notes": ["The conduction band comes within 0.02 eV of its bottom at a point near k = (0.07, 0.22, 0) too.", "Electrons, whose edge lies at Γ: 38.3 mₑ in the ab plane and 76 along c, with a harmonic mean of 45.9. Their band comes within 0.02 eV of that edge at a point near k = (0.07, 0.22, 0), where the gap counts as direct. Their density-of-states mass, that of one band with both spins which would hold as many carriers as all their valleys do, is 19.8 mₑ. At the edge's own wavevector, the next band of its spin lies 2.00 eV higher. Among the states within 0.1 eV of the edge, that vertical distance falls to about 1.98 eV. The other spin's edge lies about 2.07 eV higher.", "The gap of these bands, 0.33 eV, is well under HSE06's, 2.58, so their edges may be other states than the real ones, or have other shapes.", "The remaining notes are on the crystal's structure and ground state.", "The crystal lies 21 meV per atom above another structure of this formula, one built by analogy with a form of NaLaCr₂O₈, in space group I-4m2.", "Its Eu has a moment of about 6 μB, which marks it as trivalent, or nearly so. The real trivalent ion has no moment in its ground state, since its orbital moment, which is left out here, cancels its spin. r²SCAN also puts its one empty majority-spin 4f level at or just above the Fermi level, which closes any real gap or makes it far too narrow.", "The magnetic order is undecided, since the lowest states are too close to rank with confidence."], "on_the_method": {"known_error": "We have no test on magnets or on bands as narrow as its electrons' and holes', whose masses depend strongly on the functional, and whose real carriers often hop as small polarons."}}, "run_times": {"this_property": ["r²SCAN single point with band energies, 5 runs (12 atoms, 256 k-points, spin-polarised): from 8 s (bands at 67 k-points) to 59 s (bands at 320 k-points) on 16 vCPUs, summing to 2.9 min.", "r²SCAN single point with band energies (12 atoms, 256 k-points, bands at 1 k-point, spin-polarised): 38 s on 4 vCPUs (Intel Xeon).", "BoltzTraP2, band interpolation and Boltzmann transport (12 atoms, 10 bands, 472 irreducible k-points): 11 s on 4 vCPUs (Intel Xeon).", "Together these used 49 vCPU-minutes."]}}